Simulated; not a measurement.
{"formula": "Ti4AuC2S", "space_group": "P-6m2", "property": "electric field gradients and quadrupole couplings", "method": {"name": "r²SCAN", "program": "dft", "known_error": "These runs use the DFT code's usual PAW data, as the ground state did."}, "notes": ["The gradients are for atoms at rest. Vzz is the tensor's principal value of largest size. A coupling is the size of eQVzz/h, for the isotope's tabulated quadrupole moment Q (Stone, IAEA, INDC(NDS)-0833, 2021). A site's number counts its element's sites in the structure's order.", "Spin–orbit coupling is left out, which can move the gradients at and beside Au. In our tests it moved some heavy elements' by next to nothing, and Bi's in Bi₂Se₃ by over half.", "The gradients are those of the magnetic state, whose order, uneven filling of the orbitals or slight distortion can give a site a gradient or an asymmetry that the structure's symmetry forbids. Where it makes a site's atoms differ, the largest is given. An NQR line leaves out the hyperfine field of that order, which would split it."], "caution": "Some of these results are doubtful; see the notes after them.", "structure": {"cell": {"a": 3.136, "c": 12.384}, "sites": [["Ti", "2g", 0, 0, 0.3626], ["Ti", "2h", "1/3", "2/3", 0.1787], ["Au", "1a", 0, 0, 0], ["C", "2i", "2/3", "1/3", 0.2687], ["S", "1d", "1/3", "2/3", 0.5]], "relaxed_in": "r²SCAN", "starting_structure": "a calculated one from the Open Quantum Materials Database"}, "values": {"sites": {"Ti1": {"Vzz_1e21_V_per_m2": 0.11, "asymmetry": 0.0, "isotope": "49Ti", "quadrupole_coupling_size_MHz": 0.68, "highest_NQR_line_MHz": 0.146}, "Ti2": {"Vzz_1e21_V_per_m2": 1.97, "asymmetry": 0.0, "isotope": "49Ti", "quadrupole_coupling_size_MHz": 11.8, "highest_NQR_line_MHz": 2.52}, "Au": {"Vzz_1e21_V_per_m2": -30.1, "asymmetry": 0.0, "Vzz_axis": "along c", "isotope": "197Au", "quadrupole_coupling_size_MHz": 399, "highest_NQR_line_MHz": 199}, "C": {"Vzz_1e21_V_per_m2": 0.21, "asymmetry": 0.0}, "S": {"Vzz_1e21_V_per_m2": 2.62, "asymmetry": 0.0, "isotope": "33S", "quadrupole_coupling_size_MHz": 4.4, "highest_NQR_line_MHz": 2.2}}}, "ground_state": {"method": "r²SCAN", "program": "dft", "energy_above_hull_meV_per_atom": 24, "magnetic_order": "ferromagnetic", "kind_of_order_is_decided_in_this_method": false}, "notes_on_the_results": {"notes": ["By Löwdin's projections in the DFT code, Au's d orbitals hold 9.63 electrons, and dxy + dx²−y² − (dxz + dyz)/2 − dz² is +0.06, with z along the axis of Vzz. These counts move charge from anions to cations, so they compare only between sites with like neighbours, and to about 0.03 electron. A positive imbalance makes Vzz more positive, but uneven p orbitals, which aren't counted, often outweigh it.", "The gradient at Au is less sure than the known error says. Those of linear gold(I) were 11 to 38% too small, and those of square-planar gold(III) up to 1.9 mm/s off, most of all where the measured one is near zero.", "At Ti1, Ti2, C and S, a coarser mesh of k-points may change the gradient by up to a quarter, or by 0.04 × 10²¹ V/m² where it is small.", "The remaining notes are on the crystal's structure and ground state.", "The magnetic order is undecided, since the lowest states are too close to rank with confidence. DFT often gives a metal weak moments that the real one lacks, so this one's may not be real."]}, "run_times": {"this_property": ["r²SCAN single point with electric field gradients (8 atoms, 4,732 k-points, spin-polarised): 7.7 min on 4 vCPUs (Intel Xeon).", "r²SCAN single point with electric field gradients on a coarser k-mesh as a check (8 atoms, 2,400 k-points, spin-polarised): 5.5 min on 4 vCPUs (Intel Xeon).", "r²SCAN single point (8 atoms, 1,024 k-points, spin-polarised): 90 s on 4 vCPUs (AMD EPYC).", "Together these used 59 vCPU-minutes."]}}